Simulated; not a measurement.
{"formula": "HfNI", "space_group": "R-3m", "property": "refractive index and optical absorption", "method": {"name": "r²SCAN+rVV10 by independent particles, moved to HSE06's gap, without excitons, local fields, phonons or spin–orbit coupling", "program": "dft", "known_error": "In our tests on 54 crystals with direct gaps over 1.2 eV, it missed the refractive index measured below the gap by 3% on average, while Abbe numbers were about a quarter too high, and absorption near the edge was often only half the measured."}, "notes": ["Local fields would lower the index and the absorption most for light polarised perpendicular to its layers. In our tests on four layered semiconductors, that index less the one within the layers was 0.2 to 0.6 too high, so a large birefringence may be half the real one, and a small one many times too small or of the wrong sign. If p, d or f levels of I form a band edge, spin–orbit coupling mixes them, which can brighten a weak or forbidden transition, though not one that parity forbids.", "The onsets share the error of HSE06's gap. In our tests on 150 semiconductors to which it gave 1 to 4 eV, HSE06 missed the measured gap by 0.3 eV on average, and was up to about 1 eV too narrow in ionic ones.", "Coordinates of k are in the reciprocal axes of the conventional cell.", "The remaining notes are on the crystal's structure and ground state.", "A real form can lie above another if it is made at high pressure or temperature. DFT can also misrank two forms, as r²SCAN puts rutile above anatase, and hcp Co above bcc.", "The gap in r²SCAN+rVV10 is typically 20 to 30% too narrow, by our tests.", "With spin–orbit coupling a gap in r²SCAN+rVV10 is usually too narrow, so it needn't be nearer the real one than the gap without."], "caution": "Some of these results are doubtful; see the notes after them.", "structure": {"cell": {"a": 3.688, "c": 31.475}, "sites": [["Hf", "6c", 0, 0, 0.2068], ["N", "6c", 0, 0, 0.1392], ["I", "6c", 0, 0, 0.3901]], "relaxed_in": "r²SCAN+rVV10", "starting_structure": "a calculated one from the Materials Project"}, "values": {"refractive_index_at_long_wavelengths": 2.57, "electronic_permittivity": 6.59, "refractive_index_at_589_nm": 2.7, "refractive_index_at_589_nm_by_polarisation": {"across c": 2.7, "along c": 2.72}, "birefringence_at_long_wavelengths": 0.034, "birefringence_at_589_nm": 0.019, "abbe_number": null, "onset_of_direct_absorption_at_1_per_μm_eV": 3.19, "onset_above_band_gap_eV": 1.44, "onset_of_direct_absorption_at_10_per_μm_eV": 3.46, "direct_absorption_at_589_nm_per_μm": 0, "efficiency_of_an_ideal_solar_cell_0.5_μm_thick_by_direct_absorption_percent": 1.5}, "ground_state": {"method": "r²SCAN+rVV10", "program": "dft", "energy_above_hull_meV_per_atom": 40, "magnetic_order": "none"}, "notes_on_the_results": {"notes": ["Every transition is moved up by 0.49 eV, which makes the least direct gap 2.99 eV, as in HSE06. The band gap in HSE06 is 1.75 eV, and without phonons nothing is absorbed between the two.", "The transition across r²SCAN+rVV10's least direct gap, at a point near k = (0.33, 0.32, 0.34), is forbidden or nearly so: its Kane energy 2|p|²/m is under 0.01 eV. No transition at that point up to 3.0 eV higher has a mean Kane energy of 1 eV.", "The polarisations' onsets lie close together: their spread, from where one reaches 1 per μm to where all do, is 0.06 eV.", "Up to 10 eV, the mean ε₂, smoothed, has peaks of 11 at 6.3 eV and 11 at 7.6 eV.", "The mean index rises by 0.1169 from 656 to 486 nm, for an Abbe number of 14.6, which doesn't count, since with phonons the crystal would absorb some of that light across its indirect gap.", "Sunlight (AM1.5G) offers 21.0 mA/cm² above the band gap of 1.75 eV, of which a film 500 nm thick on a mirror, with no reflection at its front, absorbs 1.2 by direct transitions. With only the radiative loss of a perfect absorber with that gap, a film's efficiency would be 1.5%. With so indirect a gap a real film also absorbs with a phonon's help, as silicon does, and could be far more efficient.", "Spin–orbit coupling, which is left out, narrows the least direct gap by 0.45 eV, and may move the onsets by as much. A solar cell's efficiency could be far from this one.", "The remaining notes are on the crystal's structure and ground state.", "The crystal lies 40 meV per atom above another structure of this formula, one built by analogy with a form of ZrNI, in space group Pmmn."]}, "run_times": {"this_property": ["HSE06 single point with band energies (6 atoms, 128 k-points, bands at 1 k-point): 72 s on 16 vCPUs (Intel Xeon).", "r²SCAN+rVV10 single point with independent-particle optics, 2 runs (6 atoms, 128 k-points): 12 s (1 k-point for the optics, 21 empty bands) and 3.8 min (35 empty bands) on 4 vCPUs (AMD EPYC).", "Together these used 35 vCPU-minutes."]}}